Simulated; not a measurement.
{"formula": "Ca2Ni4ZnSb3", "space_group": "P-4m2", "property": "orbital make-up of the electronic states", "method": {"name": "r²SCAN, with Löwdin's projections of the states", "program": "our DFT code", "known_error": "In our tests on 61 crystals, our DFT code and VASP agreed within 0.05 eV on a centre and 1 point on a share nine times in ten, but another choice of orbitals often changes a share by 10 to 60% of itself, and typically moves a centre by 0.1 eV, or by 0.3 for an early metal's d and 0.7 for a metal's p."}, "notes": ["Our DFT code projects the states on free atoms' orbitals, made orthogonal by Löwdin's method, and our own script averages over energy, so counts and shares are approximate.", "A shell's centre is the mean energy of the middle 80% of its filled states, over all its element's atoms, and its marks are the means around their 10% and 90% points. Its count includes its share of the bonds, so a formally empty shell has one too.", "In our tests against measurement (in arXiv:1505.05245 and arXiv:2007.11150), r²SCAN put the d states of Zn and Cd 1.6 to 3.2 eV too high.", "Energies are from the Fermi level, and states are counted down to −12 eV, or −17 for Zn 3d, Sb 5s and Sb 5p. A shell may have gaps between its marks, so its centre is a mean and needn't be a level. Weight in a distant band can pull a mark far out, and the centre too.", "Densities of states are of both spins, and are converged to about 5%, except beside narrow peaks and in dips. Those at the Fermi level are averaged over about 0.1 eV, so beside a steep edge they take in its tail.", "The rest of the states lies in shells that aren't named, such as most elements' outer s, or in no orbital, as between the atoms. Most metals' empty p shells aren't projected on, so their neighbours' counts and shares take in part of that weight.", "The empty d shell of Ca is projected on for the shares, and not for the counts.", "The d shell of Ca is wide enough to take in part of the neighbours' states, so its weight at the Fermi level can be too high.", "These states are calculated without spin–orbit coupling, which would split Sb 5p."], "values": {"filled_shells": {"Ni 3d": {"electrons_per_atom": 9.0, "centre_eV": -1.82, "lower_mark_eV": -3.3, "upper_mark_eV": -0.8}, "Zn 3d": {"electrons_per_atom": 10.0, "centre_eV": -7.5, "lower_mark_eV": -7.6, "upper_mark_eV": -7.3}, "Sb 5s": {"electrons_per_atom": 1.7, "centre_eV": -10.2, "lower_mark_eV": -11.2, "upper_mark_eV": -6.2}, "Sb 5p": {"electrons_per_atom": 4.1, "centre_eV": -3.68, "lower_mark_eV": -5.6, "upper_mark_eV": -0.9}}, "states_at_the_fermi_level_per_eV_per_atom": 0.5, "mean_states_per_eV_per_atom_in_ranges_from_the_fermi_level": {"−1.5 to 0 eV": 0.92, "−0.3 to 0 eV": 0.54, "0 to 0.3 eV": 0.49, "0 to 1.5 eV": 0.37}, "shares_at_the_fermi_level_percent": {"Ni 3d": 45, "Sb 5p": 22, "Ca 3d": 15, "Sb 5s": 1, "the rest": 15}, "states_at_the_fermi_level_per_eV_per_atom_of_its_element": {"Ca 3d": 0.38, "Ni 3d": 0.57, "Zn 3d": 0.007, "Sb 5s": 0.025, "Sb 5p": 0.37}}, "structure": {"cell": {"a": 4.292, "c": 10.102}, "sites": [["Ca", "2g", 0, 0.5, 0.2481], ["Ni", "1a", 0, 0, 0], ["Ni", "1b", 0.5, 0.5, 0], ["Ni", "2g", 0, 0.5, 0.6223], ["Zn", "1c", 0.5, 0.5, 0.5], ["Sb", "1d", 0, 0, 0.5], ["Sb", "2g", 0, 0.5, 0.867]], "relaxed_in": "r²SCAN", "starting_structure": "a calculated one from the Alexandria database"}, "ground_state": {"method": "r²SCAN", "program": "our DFT code", "energy_above_hull_meV_per_atom": 17, "magnetic_order": "none"}, "notes_on_the_results": {"notes": ["Within 1.5 eV of the Fermi level the density of states, per eV and atom and averaged over about 0.1 eV, is highest (2.65) at the lower end of that range. Within 1.5 eV of the Fermi level it is lowest (0.29) at +1.40 eV."]}, "run_times": {"this_property": ["Our DFT code, r²SCAN single point with density of states, 2 runs (10 atoms, 256 k-points, 1,575-point k-mesh for the density of states): 32 to 34 s each on 16 vCPUs (AMD EPYC).", "Of these, the runs added for the analysis of the shells (methods run: r²SCAN) used 8.5 vCPU-minutes.", "Of these, the runs added for the analysis of the Fermi level (methods run: r²SCAN) used 9.1 vCPU-minutes.", "A calculation may also rest on runs that weren't added for it."]}}